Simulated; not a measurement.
{"formula": "SrNi2As2", "space_group": "I4/mmm", "property": "phonon spectrum", "method": {"name": "harmonic phonons by finite displacements in r²SCAN", "program": "The DFT code for the forces and phonopy 4.13 for the interpolation, with our own scripts for the force constants and sums", "known_error": "In our tests on crystals that r²SCAN makes metals without moments, the entropy at 298 K was typically 2% from the measured one and at worst 13% too low (13 crystals), the highest optical frequency at Γ, without any longitudinal shift, typically 4% and at worst 14% (14), and the zone's boundary wasn't tested."}, "notes": ["The force constants are from frozen waves at 4 distinct wavevectors, on a superlattice that is at least 8 Å across. The softest waves were calculated again with more k-points.", "The electrons are smeared by 0.15 eV, which weakens any anomaly that comes from the Fermi surface.", "The sums over the modes are given whether or not the crystal survives to each temperature, and leave out anharmonicity, thermal expansion and the electrons' part.", "The k-points can move a metal's low modes far: in our tests a denser mesh raised one by half in one metal, and made a large imaginary one real in another.", "An instability that the Fermi surface causes between the calculated wavevectors could be missed, as could a weak one to a uniform strain.", "The Debye temperature is that of a Debye spectrum with the same mean frequency, and can lie far from the usual one, which rests on the sound waves.", "The dispersion's lines are in the reciprocal axes of the conventional cell, and run from Γ up to the wave that doubles the primitive cell. A point with * is interpolated, which is least sure for the lowest branches, and can make a real mode imaginary. On a superlattice under 10 Å across, a low mode with * can be off by half or more, as one was in our test of HfVGe.", "Wavevectors q are in the reciprocal axes of the conventional cell."], "caution": "Some of these results are doubtful; see the notes after them.", "values": {"has_imaginary_modes": null, "highest_frequency_cm-1": 240, "optical_frequencies_at_gamma_cm-1": [9, 9, 115, 115, 124, 156, 182, 216, 235, 235, 240, 240], "frequencies_at_zone_boundary_cm-1": {"q = (0, 0, 1)": [30, 30, 57, 57, 67, 100, 100, 106, 159, 172, 218, 237, 237, 240, 240], "q = (1/2, 0, 1/2)": [38, 56, 69, 80, 100, 103, 133, 137, 144, 207, 212, 220, 220, 233, 234], "q = (1/2, 1/2, 0)": [63, 76, 79, 80, 109, 117, 120, 171, 172, 208, 208, 210, 215, 221, 224]}, "dispersion_cm-1": {"(ζ, 0, 0)": {"ζ = 0": [0, 0, 0, 9, 9, 115, 115, 124, 156, 182, 216, 235, 235, 240, 240], "ζ = 1/4*": [25, 35, 47, 79, 89, 111, 111, 113, 156, 186, 212, 233, 234, 235, 237], "ζ = 1/2*": [42, 52, 69, 79, 101, 104, 133, 137, 144, 209, 210, 220, 220, 233, 233], "ζ = 3/4*": [43, 51, 53, 76, 87, 100, 114, 125, 157, 176, 214, 232, 234, 235, 237], "ζ = 1": [30, 30, 57, 57, 67, 100, 100, 106, 159, 172, 218, 237, 237, 240, 240]}, "(ζ, ζ, 0)": {"ζ = 0": [0, 0, 0, 9, 9, 115, 115, 124, 156, 182, 216, 235, 235, 240, 240], "ζ = 1/8*": [30, 36, 44, 52, 61, 110, 115, 118, 157, 182, 214, 234, 236, 238, 238], "ζ = 1/4*": [52, 64, 77, 88, 103, 108, 113, 115, 161, 179, 209, 229, 231, 231, 236], "ζ = 3/8*": [59, 79, 80, 84, 107, 114, 124, 148, 167, 190, 208, 219, 222, 226, 230], "ζ = 1/2": [63, 76, 79, 80, 109, 117, 120, 171, 172, 208, 208, 210, 215, 221, 224]}, "(0, 0, ζ)": {"ζ = 0": [0, 0, 0, 9, 9, 115, 115, 124, 156, 182, 216, 235, 235, 240, 240], "ζ = 1/4*": [12, 12, 21, 21, 21, 113, 113, 122, 157, 181, 216, 236, 236, 240, 240], "ζ = 1/2*": [21, 21, 38, 38, 42, 109, 109, 118, 157, 177, 217, 236, 236, 240, 240], "ζ = 3/4*": [28, 28, 51, 51, 59, 104, 104, 110, 158, 173, 218, 237, 237, 240, 240], "ζ = 1": [30, 30, 57, 57, 67, 100, 100, 106, 159, 172, 218, 237, 237, 240, 240]}}, "density_of_states": {"bin_width_cm-1": 20, "percent_of_modes": [0, 3, 9, 11, 6, 16, 7, 6, 3, 4, 11, 24, 0]}, "mean_frequency_cm-1": 145, "mean_frequency_by_element_cm-1": {"Sr": 110, "Ni": 150, "As": 158}, "debye_temperature_of_the_mean_frequency_K": 279, "widest_gap_cm-1": 0, "zero_point_energy_meV_per_atom": 27.0, "vibrational_free_energy_meV_per_atom": {"50 K": 26, "100 K": 21, "200 K": -2, "298 K": -36, "600 K": -184, "1000 K": -439}, "vibrational_entropy_J_per_K_mol_atoms": {"50 K": 5.3, "100 K": 14.5, "200 K": 28.5, "298 K": 37.8, "600 K": 54.8, "1000 K": 67.4}, "isochoric_heat_capacity_J_per_K_mol_atoms": {"50 K": 9.1, "100 K": 17.2, "200 K": 22.4, "298 K": 23.8, "600 K": 24.6, "1000 K": 24.8}, "isochoric_specific_heat_at_298_K_J_per_g_K": 0.335, "mean_on_site_force_constant_N_per_m": {"Sr": 66, "Ni": 95, "As": 134}, "rms_displacement_along_one_axis_at_298_K_Å": null, "rms_displacement_along_one_axis_at_0_K_Å": null, "rms_displacement_by_axis_at_298_K_Å": null}, "measured": ["Measured: Debye temperature 244 K (ThCr2Si2-type tetragonal, single crystal, calorimetric, specific heat)."], "structure": {"cell": {"a": 4.082, "c": 10.959}, "sites": [["Sr", "2a", 0, 0, 0], ["Ni", "4d", 0, 0.5, 0.25], ["As", "4e", 0, 0, 0.3543]], "relaxed_in": "r²SCAN", "starting_structure": "a calculated one from the Materials Project"}, "ground_state": {"method": "r²SCAN", "program": "dft", "energy_above_hull_meV_per_atom": 0, "magnetic_order": "none"}, "notes_on_the_results": {"notes": ["The mode of 9 cm⁻¹ at Γ is within the calculation's noise of zero, and so might be imaginary.", "The zone's boundary is listed only where a wave doubles the cell. The softest mode there has 54% of its kinetic energy on Ni and 43% on As, and moves the atoms mostly perpendicular to c. Ni moves furthest.", "The spectrum has no gap wider than 6 cm⁻¹.", "A mode at Γ or on the zone's boundary is too soft, beside the calculation's noise, to be sure of its frequency or that it's real, so the displacements are unsettled and may be far off, and the sums at 50 to 200 K are less sure than the rest."]}, "run_times": {"this_property": ["r²SCAN single point, 2 runs (5 atoms): 9 s (2,304 k-points) and 21 s (1,152 k-points) on 4 vCPUs.", "r²SCAN single point, 19 runs: from 17 s (5 atoms, 1,152 k-points) to 1.9 min (10 atoms, 1,152 k-points) on 16 vCPUs, summing to 15 min.", "phonopy, phonon spectrum and thermal properties from given force constants (5 atoms): 1 s on 4 vCPUs (AMD EPYC).", "phonopy, phonon density of states from given force constants (5 atoms): 2 s on 4 vCPUs (AMD EPYC).", "phonopy, phonon dispersion from given force constants (5 atoms): 2 s on 4 vCPUs (AMD EPYC).", "Together these used 4.1 vCPU-hours."]}}